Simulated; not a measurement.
{"formula": "SrCaCdP2", "space_group": "Cmc2_1", "property": "Bader charges", "method": {"name": "r²SCAN+rVV10, with Bader's analysis of the density", "program": "our DFT code", "known_error": "In our tests on over 100 crystals, our DFT code's and VASP's mean charges of an element differed by 0.01 e in the median, and by about 0.3 e at most, in perchlorates, where our DFT code's match a calculation with all the electrons."}, "notes": ["Sites are numbered by element in the order of the structure's list, and are given only where an element's atoms differ by 0.05 e or more.", "A Bader charge is not an oxidation state: in a salt it's usually smaller, and in an alloy it also counts how the atoms share the space.", "Our own script averages the atoms' charges, and gives any maximum of the density on a bond between two like atoms of a non-metal or metalloid to those atoms.", "The remaining notes are on the crystal's structure and ground state.", "The gap in r²SCAN+rVV10 is typically 20 to 30% too narrow, by our tests."], "values": {"mean_charges_e": {"Sr": 1.45, "Ca": 1.41, "Cd": 0.33, "P": -1.6}, "charges_of_unlike_sites_e": {"P1": -1.54, "P2": -1.65}, "mean_basin_volumes_Å3": {"Sr": 20.3, "Ca": 13.7, "Cd": 21.1, "P": 34.1}}, "structure": {"cell": {"a": 4.261, "b": 16.731, "c": 6.913}, "sites": [["Sr", "4a", 0, 0.199, 0], ["Ca", "4a", 0, 0.0296, 0.3184], ["Cd", "4a", 0, 0.4023, 0.1529], ["P", "4a", 0, 0.1727, 0.5435], ["P", "4a", 0, 0.4416, 0.5287]], "relaxed_in": "r²SCAN+rVV10", "starting_structure": "a calculated one, made by putting other elements into a structure from the Materials Project or the Crystallography Open Database and relaxing it with the learned potential PET-OMat"}, "ground_state": {"method": "r²SCAN+rVV10", "program": "our DFT code", "energy_above_hull_meV_per_atom": 0, "magnetic_order": "none"}, "run_times": {"this_property": ["Our DFT code, r²SCAN+rVV10 single point with Bader charges (10 atoms, 162 k-points): 45 s on 4 vCPUs (Intel Xeon)."]}}